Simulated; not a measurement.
{"formula": "Na3CrCl6", "space_group": "P-31c", "property": "magnetocrystalline anisotropy and orbital moments", "method": {"name": "r²SCAN with spin–orbit coupling, in the projected form, by second variation", "program": "dft", "known_error": "On insulators with first-row d³ or high-spin d⁵ ions in our tests, it missed the measured anisotropy by up to 0.35 meV per magnetic atom. On eight of those in the DFT code, second variation missed by up to 0.13 meV, which was half of that crystal's measured value, and gave the wrong sign for one with a tiny anisotropy. r²SCAN has no unique form for spins that can tilt. On 60 random magnets with small cells, in the DFT code but with older PAW data and coarser k-meshes, the spin–orbit part in its multicollinear form, which we trust less, differed from the projected form's by a median of 21%, and had the other sign for 6. In the projected form, second variation came within 10% of self-consistent runs for 56 of the 58 of those that had both."}, "notes": ["These values belong to the calculated collinear order, which may well not be the real one, and another order would have others.", "The anisotropy is for 0 K, and includes the dipolar energy. We haven't tested the orbital moments against measurements.", "The remaining notes are on the crystal's structure and ground state.", "In our tests on five chlorides and bromides, the gap in r²SCAN with a U was up to 1.5 eV too narrow.", "r²SCAN+U can choose the wrong magnetic order, or give one to a crystal that really has none."], "caution": "Some of these results are doubtful; see the notes after them.", "structure": {"cell": {"a": 6.801, "c": 12.055}, "sites": [["Na", "2a", 0, 0, 0.25], ["Na", "4f", "1/3", "2/3", 0.5408], ["Cr", "2c", "1/3", "2/3", 0.25], ["Cl", "12i", 0.0562, 0.379, 0.1344]], "relaxed_in": "r²SCAN+U (U = 1 eV on Cr)", "starting_structure": "a calculated one from the Materials Project"}, "values": {"anisotropy_constant_MJ_per_m3": -0.0033, "anisotropy_energy_meV_per_magnetic_atom": -0.0049, "easy_plane_at_right_angles_to": "c", "direction_is_clear_of_the_known_error": false, "spin_magnetisation_T": 0.14, "orbital_moments_μB": {"spins along c": {"Cr": -0.017}, "spins along [1 −1 0]": {"Cr": -0.017}}}, "ground_state": {"method": "r²SCAN+U", "program": "dft", "energy_above_hull_meV_per_atom": 2, "magnetic_order": "ferromagnetic", "kind_of_order_is_decided_in_this_method": false}, "notes_on_the_results": {"notes": ["Spin–orbit coupling is added to the collinear state by second variation. In r²SCAN the spin moments within atomic spheres are Cr 2.72 μB. This calculation leaves out the U, so its moments and gap differ from the ground state's. Without spin–orbit coupling, and on a rough k-mesh, the gap is about 2.9 eV.", "The spins come out lying in the plane at right angles to c. Along c they cost 0.0049 meV per magnetic atom more, so K = −0.0033 MJ/m³. K is less than semilocal functionals usually miss by in an insulator, so which direction is easier isn't settled.", "In meV per magnetic atom, the energy along [1 −1 0] less that along c is made of −0.0042 from spin–orbit coupling in second variation and −0.0007 from the dipolar fields between the atoms (without a sample's shape). Half the change in each element's spin–orbit energy is Na +0.0000, Cr −0.0038, Cl −0.0004. That splits what two elements cause together equally between them, and would add up to the first part if second order were exact.", "Orbital moments are means over a site's atoms, projected on orthogonalised (Löwdin) atomic orbitals, in second variation, and positive where parallel to the atom's spin.", "The anisotropy field 2|K|/M would be 0.056 T, but no field, magnetic hardness or energy product is given as a value, since K's sign isn't settled.", "The dipolar part is summed over the spin density of the run without spin–orbit coupling. It leaves out each atom's field on itself, taking an atom to be all the points that lie nearest to it. With touching spheres as the atoms, it would be −0.0010 meV per magnetic atom, in place of −0.0007.", "In its projected form, r²SCAN sees the spin density only along the direction that is being tested, so a tilt of the spins away from that direction has no exchange field.", "The finest k-mesh has 256 points, with a smearing of 0.05 eV. The directions are compared by their free energies at that smearing. The PAW data and the cutoff, of 528 eV, are the defaults of the DFT code.", "The remaining notes are on the crystal's structure and ground state.", "The magnetic order is undecided, since the lowest states are too close to rank with confidence.", "The gap depends on the order: in r²SCAN+U and on the same k-points, another state, with opposed spins and no net moment, has a gap that is 0.05 eV wider."]}, "run_times": {"this_property": ["r²SCAN single point (20 atoms, 32 k-points, spin-polarised): 31 s on 4 vCPUs (Intel Xeon).", "NumPy and SciPy, dipolar sum over the spin density: 36 s on 4 vCPUs (Intel Xeon).", "r²SCAN single point with force-theorem magnetic anisotropy, continued from the converged state, 2 runs (20 atoms, 32 k-points, spin-polarised): 90 s and 3.3 min (256-point k-mesh for the non-self-consistent bands) on 4 vCPUs (Intel Xeon).", "Together these used 24 vCPU-minutes."]}}